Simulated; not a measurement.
{"formula": "Ni4Ge3Si", "space_group": "Pm", "property": "band gap", "method": {"name": "HSE06, without phonons or spin–orbit coupling", "program": "dft", "known_error": "In our tests HSE06 closed several narrow gaps, of up to 0.3 eV, and an optical one of 0.75 eV. A zero can also be false where the real crystal has a lower symmetry."}, "values": {"band_gap_eV": 0.0}, "structure": {"cell": {"a": 5.279, "b": 3.407, "c": 5.758, "beta": 90.02}, "sites": [["Ni", "1a", 0, 0, 0], ["Ni", "1a", 0.4822, 0, 0.1147], ["Ni", "1b", 0.0057, 0.5, 0.6059], ["Ni", "1b", 0.4982, 0.5, 0.4858], ["Ge", "1a", 0.3107, 0, 0.7153], ["Ge", "1a", 0.811, 0, 0.3833], ["Ge", "1b", 0.6883, 0.5, 0.8887], ["Si", "1b", 0.1854, 0.5, 0.2183]], "relaxed_in": "r²SCAN", "starting_structure": "a calculated one from the Open Quantum Materials Database"}, "ground_state": {"method": "r²SCAN", "program": "dft", "energy_above_hull_meV_per_atom": 21, "band_gap_eV": 0.0, "magnetic_order": "none"}, "run_times": {"this_property": ["HSE06 single point with band energies (8 atoms, 160 k-points, bands at 7 k-points): 2.1 min on 16 vCPUs (AMD EPYC)."]}}